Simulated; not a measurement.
{"formula": "Ta3MnAl2C", "space_group": "Fd-3m", "property": "electric field gradients and quadrupole couplings", "method": {"name": "r²SCAN", "program": "dft", "known_error": "In our tests on 74 crystals, none a known magnet or with a U, 83 quadrupole couplings lay typically 10% from the measured ones, but small ones can be far off, and in four salts with nearly degenerate d orbitals Fe's Mössbauer splittings were mostly 1.6 to 3 times too large."}, "notes": ["The gradients are for atoms at rest. Vzz is the tensor's principal value of largest size. A coupling is the size of eQVzz/h, for the isotope's tabulated quadrupole moment Q (Stone, IAEA, INDC(NDS)-0833, 2021).", "Spin–orbit coupling is left out, which can move the gradients at and beside Ta. In our tests it moved some heavy elements' by next to nothing, and Bi's in Bi₂Se₃ by over half.", "The gradients are those of the magnetic state, whose order, uneven filling of the orbitals or slight distortion can give a site a gradient or an asymmetry that the structure's symmetry forbids. Where it makes a site's atoms differ, the largest is given. An NQR line leaves out the hyperfine field of that order, which would split it.", "The remaining notes are on the crystal's structure and ground state.", "r²SCAN can give a metal moments that are too large, or that the real one lacks, and can choose the wrong order."], "caution": "Some of these results are doubtful; see the notes after them.", "structure": {"origin_choice": 2, "cell": {"a": 11.657}, "sites": [["Ta", "48f", 0.4346, 0.125, 0.125], ["Mn", "16c", 0, 0, 0], ["Al", "32e", 0.209, 0.209, 0.209], ["C", "16d", 0.5, 0.5, 0.5]], "relaxed_in": "r²SCAN", "starting_structure": "a guess, made by putting other elements into another crystal's structure, and relaxing or resizing it with learned potentials"}, "values": {"sites": {"Ta": {"Vzz_1e21_V_per_m2": -23.7, "asymmetry": 0.46, "isotope": "181Ta", "quadrupole_coupling_size_MHz": 1819, "highest_NQR_line_MHz": 381}, "Mn": {"Vzz_1e21_V_per_m2": 1.63, "asymmetry": 0.0, "isotope": "55Mn", "quadrupole_coupling_size_MHz": 13.0, "highest_NQR_line_MHz": 3.9}, "Al": {"Vzz_1e21_V_per_m2": 0.57, "asymmetry": 0.0, "Vzz_axis": "along ⟨111⟩", "isotope": "27Al", "quadrupole_coupling_size_MHz": 2.03, "highest_NQR_line_MHz": 0.608}, "C": {"Vzz_1e21_V_per_m2": -0.44, "asymmetry": 0.0}}}, "ground_state": {"method": "r²SCAN", "program": "dft", "energy_above_hull_meV_per_atom": 0, "magnetic_order": "ferromagnetic", "kind_of_order_is_decided_in_this_method": false}, "notes_on_the_results": {"notes": ["Among the atoms of Al, Vzz lies along 4 different directions.", "By Löwdin's projections, Al's p orbital along the axis of Vzz holds 0.82 electrons, and the two across it 0.90 each on average. These counts move charge from anions to cations, so they compare only between sites with like neighbours, and to about 0.03 electron. In our tests an imbalance of under 0.2 electron followed the gradient poorly.", "At Ta, Mn and C, a coarser mesh of k-points may change the gradient by up to a quarter, or by 0.04 × 10²¹ V/m² where it is small.", "The remaining notes are on the crystal's structure and ground state.", "The magnetic order is undecided, since the lowest states are too close to rank with confidence."]}, "run_times": {"this_property": ["r²SCAN single point with electric field gradients, 2 runs (28 atoms, spin-polarised): 29 s (5×5×5 k-mesh) and 54 s (7×7×7 k-mesh) on 16 vCPUs (Intel Xeon).", "r²SCAN single point (28 atoms, 6×6×6 k-mesh, spin-polarised): 46 s on 16 vCPUs (Intel Xeon).", "Together these used 34 vCPU-minutes."]}}